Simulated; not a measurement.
{"formula": "HfVSi2O7", "space_group": "C2", "property": "Bader charges", "method": {"name": "r²SCAN+U (U = 1 eV on V), with Bader's analysis of the density", "program": "our DFT code", "known_error": "In our tests on over 100 crystals, our DFT code's and VASP's mean charges of an element differed by 0.01 e in the median, and by about 0.3 e at most, in perchlorates, where our DFT code's match a calculation with all the electrons."}, "notes": ["Sites are numbered by element in the order of the structure's list, and are given only where an element's atoms differ by 0.05 e or more.", "A Bader charge is not an oxidation state: in a salt it's usually smaller, and in an alloy it also counts how the atoms share the space.", "Our own script averages the atoms' charges, and gives any maximum of the density on a bond between two like atoms of a non-metal or metalloid to those atoms.", "The values leave out spin–orbit coupling.", "The remaining notes are on the crystal's structure and ground state.", "In our tests on oxides, the gap in r²SCAN with a U missed measured ones by 0.5 eV on average, and was about as often too wide as too narrow.", "r²SCAN+U can choose the wrong magnetic order, or give one to a crystal that really has none."], "structure": {"cell": {"a": 6.549, "b": 8.505, "c": 4.71, "beta": 102.14}, "sites": [["Hf", "2a", 0, 0, 0], ["V", "2a", 0, 0.3754, 0], ["Si", "4c", 0.2219, 0.6847, 0.4091], ["O", "2b", 0, 0.6733, 0.5], ["O", "4c", 0.1119, 0.1847, 0.2809], ["O", "4c", 0.2226, 0.8441, 0.2149], ["O", "4c", 0.2504, 0.0303, 0.7838]], "relaxed_in": "r²SCAN+U (U = 1 eV on V)", "starting_structure": "a calculated one from the Open Quantum Materials Database"}, "values": {"mean_charges_e": {"Hf": 2.78, "V": 1.58, "Si": 3.34, "O": -1.58}, "charges_of_unlike_sites_e": {"O1": -1.71, "O2": -1.55, "O3": -1.55, "O4": -1.56}, "mean_basin_volumes_Å3": {"Hf": 10.4, "V": 11.3, "Si": 2.7, "O": 14.5}}, "ground_state": {"method": "r²SCAN+U", "program": "our DFT code", "energy_above_hull_meV_per_atom": 48, "magnetic_order": "antiferromagnetic"}, "run_times": {"this_property": ["Our DFT code, r²SCAN+U single point with Bader charges (22 atoms, 180 k-points, spin-polarised): 42 s on 16 vCPUs (AMD EPYC)."]}}